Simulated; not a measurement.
{"formula": "Y3Mg2Pt3In", "space_group": "Amm2", "property": "electric field gradients and quadrupole couplings", "method": {"name": "r²SCAN", "program": "dft", "known_error": "These runs use's own PAW data, which differ from the ground state's."}, "notes": ["The gradients are for atoms at rest. Vzz is the tensor's principal value of largest size. A coupling is the size of eQVzz/h, for the isotope's tabulated quadrupole moment Q (Stone, IAEA, INDC(NDS)-0833, 2021). A site's number counts its element's sites in the structure's order.", "Spin–orbit coupling is left out, which can move the gradients at and beside Pt and In. In our tests it moved some heavy elements' by next to nothing, and Bi's in Bi₂Se₃ by over half."], "caution": "Some of these results are doubtful; see the notes after them.", "values": {"sites": {"Y1": {"Vzz_1e21_V_per_m2": -0.68, "asymmetry": 0.34}, "Y2": {"Vzz_1e21_V_per_m2": 3.22, "asymmetry": 0.84}, "Mg": {"Vzz_1e21_V_per_m2": 0.86, "asymmetry": 0.4, "isotope": "25Mg", "quadrupole_coupling_size_MHz": 4.13, "highest_NQR_line_MHz": 1.2}, "Pt1": {"Vzz_1e21_V_per_m2": 6.21, "asymmetry": 0.58, "Vzz_axis": "along a"}, "Pt2": {"Vzz_1e21_V_per_m2": 22.7, "asymmetry": 0.96, "Vzz_axis": "along a"}, "In": {"Vzz_1e21_V_per_m2": 3.34, "asymmetry": 0.34, "isotope": "115In", "quadrupole_coupling_size_MHz": 62.4, "highest_NQR_line_MHz": 10.3}}}, "structure": {"cell": {"a": 4.018, "b": 12.889, "c": 7.44}, "sites": [["Y", "2a", 0, 0, 0], ["Y", "4d", 0, 0.2027, 0.3788], ["Mg", "4e", 0.5, 0.1232, 0.7095], ["Pt", "2a", 0, 0, 0.5993], ["Pt", "4e", 0.5, 0.1693, 0.0821], ["In", "2b", 0.5, 0, 0.3383]], "relaxed_in": "r²SCAN", "starting_structure": "a guess, made by putting other elements into another crystal's structure, and relaxing or resizing it with learned potentials"}, "ground_state": {"method": "r²SCAN", "program": "dft", "energy_above_hull_meV_per_atom": 5, "magnetic_order": "none"}, "notes_on_the_results": {"notes": ["At Pt1, a coarser mesh of k-points changes the gradient by 5%.", "By Löwdin's projections in the DFT code, Pt1's d orbitals hold 9.25 electrons, and dxy + dx²−y² − (dxz + dyz)/2 − dz² is −0.04, with z along the axis of Vzz; Pt2's d orbitals hold 9.13 electrons, and dxy + dx²−y² − (dxz + dyz)/2 − dz² is +0.02, with z along the axis of Vzz. These counts move charge from anions to cations, so they compare only between sites with like neighbours, and to about 0.03 electron. A positive imbalance makes Vzz more positive, but uneven p orbitals, which aren't counted, often outweigh it.", "The gradient at Pt1 and Pt2 is what is left of large parts that cancel.", "At Y1, Y2, Mg and In, a coarser mesh of k-points may change the gradient by up to a quarter, or by 0.04 × 10²¹ V/m² where it is small.", "We haven't compared a gradient at Pt1 and Pt2 with measurement, so the known error doesn't cover it.", "Where the asymmetry is near 1, Vzz's sign and axis say little."]}, "run_times": {"this_property": ["r²SCAN single point with electric field gradients (9 atoms, 2,112 k-points): 3.1 min on 4 vCPUs (Intel Xeon).", "r²SCAN single point with electric field gradients on a coarser k-mesh as a check (9 atoms, 1,040 k-points): 89 s on 4 vCPUs (Intel Xeon).", "r²SCAN single point (9 atoms, 480 k-points): 41 s on 4 vCPUs (AMD EPYC).", "Together these used 21 vCPU-minutes."]}}